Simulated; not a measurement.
{"formula": "Ra5IrBr5", "space_group": "C2/m", "property": "Mössbauer parameters", "of": {"nucleus": "193Ir"}, "method": {"name": "r²SCAN+rVV10", "program": "dft", "known_error": "These runs use the DFT code's usual PAW data, as the ground state did."}, "notes": ["The hyperfine field rests on the calculated magnetic order, leaves out its orbital and dipolar parts, which can be as large, and isn't given as a value. It has hardly been tested at this nucleus, and may be several times off.", "Spin–orbit coupling is left out, which can move the gradients at and beside Ir. In our tests it moved some heavy elements' by next to nothing, and Bi's in Bi₂Se₃ by over half.", "The gradients are those of the magnetic state, whose order, uneven filling of the orbitals or slight distortion can give a site a gradient or an asymmetry that the structure's symmetry forbids.", "The remaining notes are on the crystal's structure and ground state.", "Nearly all the compounds of Ra from which the hull is built are copies of like elements' compounds, so a missing competing phase is likelier than usual.", "Without a U, r²SCAN+rVV10 can turn an insulating oxide or halide with moments into a metal.", "r²SCAN+rVV10 can give a metal moments that are too large, or that the real one lacks, and can choose the wrong order."], "caution": "The crystal's structure or ground state is in some doubt; see the notes after the results.", "values": {"sites": {"Ir": {"isomer_shift_mm_per_s": 2.37, "quadrupole_splitting_mm_per_s": 5.61, "Vzz_1e21_V_per_m2": 36.0, "asymmetry": 0.26, "Vzz_axis": "towards a neighbouring Ra", "contact_hyperfine_field_T": null}}}, "structure": {"cell": {"a": 15.815, "b": 6.689, "c": 9.583, "beta": 107.28}, "sites": [["Ra", "2a", 0, 0, 0], ["Ra", "4i", 0.3504, 0, 0.6909], ["Ra", "4i", 0.3643, 0, 0.156], ["Ir", "2b", 0, 0.5, 0], ["Br", "2d", 0, 0.5, 0.5], ["Br", "4i", 0.1826, 0, 0.8521], ["Br", "4i", 0.1973, 0, 0.3305]], "relaxed_in": "r²SCAN+rVV10", "starting_structure": "a guess, made by putting other elements into a known structure and scaling its cell"}, "ground_state": {"method": "r²SCAN+rVV10", "program": "dft", "energy_above_hull_meV_per_atom": 100, "magnetic_order": "antiferromagnetic"}, "notes_on_the_results": {"notes": ["The parameters are for atoms at rest. Velocities are for the γ ray of 73 keV. The splitting has the sign of eQVzz, for the ground level's tabulated quadrupole moment Q of +751 mb (Stone, IAEA, INDC(NDS)-0833, 2021).", "At Ir the calculation gives a contact hyperfine field of size 101.2 T.", "By Löwdin's projections in the DFT code, Ir's d orbitals hold 8.33 electrons, and dxy + dx²−y² − (dxz + dyz)/2 − dz² is +0.02, with z along the axis of Vzz. These counts move charge from anions to cations, so they compare only between sites with like neighbours, and to about 0.03 electron. A positive imbalance makes Vzz more positive, but uneven p orbitals, which aren't counted, often outweigh it.", "The isomer shift is against Ir metal, from the density at the nucleus by a straight line that is fitted to the measured shifts of 7 sites. So few sites make the known error itself unsure, and five of them are complex ions, which we calculated in salts of our own choice.", "The remaining notes are on the crystal's structure and ground state.", "In its magnetic order, a distortion strains the crystal by up to 0.6% and shifts atoms by up to 0.04 Å, which is averaged out in the structure that is given.", "The ground state leaves out spin–orbit coupling, which would change its few states at the Fermi level."]}, "run_times": {"this_property": ["r²SCAN+rVV10 single point with electric field gradients (22 atoms, 224 k-points, spin-polarised): 5.5 min on 60 vCPUs (Intel Xeon).", "r²SCAN+rVV10 single point with electric field gradients on a coarser k-mesh as a check (22 atoms, 108 k-points, spin-polarised): 7.9 min on 16 vCPUs (Intel Xeon).", "r²SCAN+rVV10 single point, with its SCF unconverged (22 atoms, 108 k-points, spin-polarised): 24 min on 16 vCPUs (Intel Xeon).", "r²SCAN+rVV10 single point (22 atoms, 108 k-points, spin-polarised): 19 min on 32 vCPUs (Intel Xeon).", "Together these used 24 vCPU-hours."]}}